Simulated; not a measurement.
{"formula": "LaMg2Pd2Sn2", "space_group": "R-3m", "property": "Mössbauer parameters", "of": {"nucleus": "119Sn"}, "method": {"name": "r²SCAN", "program": "dft", "known_error": "In our tests its isomer shifts missed 27 measured ones by 0.12 mm/s on average, and its splittings were typically a quarter off, and too large for tin(II)."}, "notes": ["The parameters are for atoms at rest. Velocities are for the γ ray of 23.87 keV. The splitting has the sign of eQVzz, for the excited level's tabulated quadrupole moment Q of −132 mb (Stone, IAEA, INDC(NDS)-0833, 2021).", "The isomer shift is against CaSnO₃ or SnO₂, from the density at the nucleus by a straight line that is fitted to the measured shifts of 27 sites. How well it ranks similar crystals hasn't been tested.", "Spin–orbit coupling is left out, which can move the gradients at and beside Sn. In our tests it moved some heavy elements' by next to nothing, and Bi's in Bi₂Se₃ by over half."], "structure": {"cell": {"a": 4.558, "c": 25.698}, "sites": [["La", "3a", 0, 0, 0], ["Mg", "6c", 0, 0, 0.1383], ["Pd", "6c", 0, 0, 0.4386], ["Sn", "6c", 0, 0, 0.2551]], "relaxed_in": "r²SCAN", "starting_structure": "a calculated one from the Alexandria database"}, "values": {"sites": {"Sn": {"isomer_shift_mm_per_s": 1.79, "quadrupole_splitting_mm_per_s": -0.13, "Vzz_1e21_V_per_m2": 1.55, "asymmetry": 0, "Vzz_axis": "along c (towards a neighbouring Mg)"}}}, "ground_state": {"method": "r²SCAN", "program": "dft", "energy_above_hull_meV_per_atom": 39, "magnetic_order": "none"}, "notes_on_the_results": {"notes": ["By Löwdin's projections, Sn's valence shell holds 1.47 s and 3.45 p electrons, of which the p orbital along the axis of Vzz holds 1.18 electrons, and the two across it 1.13 each on average. These counts move charge from anions to cations, so they compare only between sites with like neighbours, and to about 0.03 electron. In our tests an imbalance of under 0.2 electron followed the gradient poorly. In a few test crystals an s electron was worth about +3.6 mm/s of shift, and a p electron −0.4."]}, "run_times": {"this_property": ["r²SCAN single point with electric field gradients (7 atoms, 2,916 k-points): 14 s on 16 vCPUs (AMD EPYC).", "r²SCAN single point with electric field gradients (7 atoms, 1,372 k-points): 23 s on 4 vCPUs (AMD EPYC).", "r²SCAN single point (7 atoms, 722 k-points): 24 s on 4 vCPUs (AMD EPYC).", "Together these used 6.9 vCPU-minutes."]}}